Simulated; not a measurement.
{"formula": "Co2PtS4", "space_group": "Fd-3m", "property": "lattice thermal conductivity", "of": {"temperature_K": 300}, "method": {"name": "the phonons' Boltzmann equation with three-phonon, four-phonon and isotope scattering but none by electrons, and wave-like tunnelling between branches, on forces from r²SCAN", "program": "The DFT code, phono3py 4.13 and FourPhonon 1.3, with our own scripts for the force constants", "known_error": "In our test on six metals, against the lattice's part in published calculations that have the electrons' scattering, three came within 15% and three were about 2 to 4 times too high, and four carbides and nitrides that we checked for their high values were 4 to 9 times too high."}, "notes": ["The conductivity is a mean over directions, for the perfect lattice as it is at 0 K, whether or not that survives to this temperature.", "The force constants were fitted to the forces in 44 randomly displaced supercells, without the long-range forces of Born charges, which need a gap.", "In r²SCAN the crystal has no gap, or one of under 0.1 eV. Heat that electrons carry, which is most of a good metal's, is left out, and so is their scattering of phonons. In our test, InAs, InSb and black phosphorus, whose calculated gaps are under 0.1 eV, came within 13% of their measured conductivities. Cu, TiC and θ-TaN came within 15% of the lattice's part in published calculations that have that scattering, but W was 4 times as high. Al was about 2 to 3.5 times as high as published even without it. TiN, HfN, TaC and NbC, which were checked for their high values, were 4 to 9 times as high as published lattice parts.", "The strongest bonds set the cubic forces' share, which says little of a loosely held atom.", "The carriers' medians are weighted by the heat that each mode carries, and that of the free path needn't be the product of the other two. These medians follow whichever modes still carry the heat, so more scattering can raise them.", "Branches are counted from the lowest at each wavevector.", "The phonons' mesh has 729 wavevectors, and a listed mode's share of the heat is that of all its equivalent wavevectors together. The modes nearest Γ also stand for the longer waves that the mesh misses, so their shares, and those of the lowest frequencies, depend on the mesh.", "Tunnelling between branches is in the conductivity, and is left out of the shares of the heat and of the medians.", "The crystal is taken as perfectly ordered, and any mixing of its elements on one kind of site, as in a solid solution, would usually lower the conductivity, and greatly if their masses differ widely.", "The heat capacity and the diffusivity too are the vibrations' alone.", "The supercells' electrons are smeared by 0.2 eV, which weakens any anomaly that comes from the Fermi surface.", "Wavevectors q are in the reciprocal axes of the conventional cell.", "The values leave out spin–orbit coupling."], "caution": "Some of these results are doubtful; see the notes after them.", "values": {"conductivity_W_per_m_K": 13, "isotopically_pure_conductivity_W_per_m_K": 13, "conductivity_in_100_nm_grains_W_per_m_K": 6.7, "frequency_below_which_heat_is_carried_in_100_nm_grains_cm-1": {"50%": 71, "90%": 219}, "percent_of_heat_by_the_lowest_three_branches_in_100_nm_grains": 58, "lattice_thermal_diffusivity_mm2_per_s": 5.3, "isochoric_heat_capacity_MJ_per_m3_K": 2.36, "heat_carriers": {"median_free_path_nm": 86, "median_speed_km_per_s": 2.4, "median_lifetime_ps": 29, "percent_of_heat_capacity_that_carries_half_the_heat": 1.1}, "frequency_below_which_heat_is_carried_cm-1": {"50%": 53, "90%": 192}, "percent_of_heat_by_frequency_cm-1": {"0 to 25": 13, "25 to 50": 34, "50 to 75": 24, "75 to 100": 7, "100 to 125": 2, "125 to 150": 3, "150 to 175": 4, "175 to 200": 5, "200 to 225": 3, "over 225": 5}, "percent_of_heat_by_branch": {"1": 25, "2": 27, "3": 24, "4": 1, "5": 1, "6": 0, "7 to 42": 22}, "modes_that_carry_the_most_heat": [{"branch": 3, "at": "q = (1/9, 1/9, 1/9)", "equivalent_wavevectors": 8, "frequency_cm-1": 36, "speed_km_per_s": 5.1, "lifetime_ps": 100, "percent_of_heat": 8.2}, {"branch": 3, "at": "q = (2/9, 0, 0)", "equivalent_wavevectors": 6, "frequency_cm-1": 39, "speed_km_per_s": 4.9, "lifetime_ps": 100, "percent_of_heat": 5.3}, {"branch": 3, "at": "q = (1/3, 1/9, 1/9)", "equivalent_wavevectors": 24, "frequency_cm-1": 63, "speed_km_per_s": 4.1, "lifetime_ps": 30, "percent_of_heat": 3.4}, {"branch": 1, "at": "q = (1/9, 1/9, 1/9)", "equivalent_wavevectors": 8, "frequency_cm-1": 15, "speed_km_per_s": 2.2, "lifetime_ps": 220, "percent_of_heat": 3.1}, {"branch": 2, "at": "q = (1/9, 1/9, 1/9)", "equivalent_wavevectors": 8, "frequency_cm-1": 15, "speed_km_per_s": 2.2, "lifetime_ps": 220, "percent_of_heat": 3.1}, {"branch": 1, "at": "q = (1/3, 1/9, 1/9)", "equivalent_wavevectors": 24, "frequency_cm-1": 31, "speed_km_per_s": 2.6, "lifetime_ps": 60, "percent_of_heat": 2.7}, {"branch": 2, "at": "q = (2/9, 0, 0)", "equivalent_wavevectors": 6, "frequency_cm-1": 20, "speed_km_per_s": 2.5, "lifetime_ps": 190, "percent_of_heat": 2.6}, {"branch": 1, "at": "q = (2/9, 0, 0)", "equivalent_wavevectors": 6, "frequency_cm-1": 20, "speed_km_per_s": 2.5, "lifetime_ps": 190, "percent_of_heat": 2.6}], "heat_capacity_weighted_anharmonic_linewidth_percent_of_frequency": 0.65, "cubic_forces_at_classical_thermal_displacements_percent_of_harmonic": 18, "four_phonon_percent_of_heat_carrying_phonons_scattering": 4, "tunnelling_percent_of_conductivity": 2}, "structure": {"origin_choice": 2, "cell": {"a": 9.507}, "sites": [["Co", "16c", 0, 0, 0], ["Pt", "8b", 0.375, 0.375, 0.375], ["S", "32e", 0.2356, 0.2356, 0.2356]], "relaxed_in": "r²SCAN", "starting_structure": "a guess, made by putting other elements into another crystal's structure, and relaxing or resizing it with learned potentials"}, "ground_state": {"method": "r²SCAN", "program": "dft", "energy_above_hull_meV_per_atom": 73, "magnetic_order": "none"}, "notes_on_the_results": {"notes": ["Its phonons live so long that scattering by electrons, which is left out, may well dominate. So the conductivity may be several times too high, and fall too fast with temperature.", "The conductivity would be 4% higher without four-phonon scattering, and unchanged in the relaxation-time approximation.", "Our own correction for the longest sound waves, which phono3py's mesh samples poorly, gives 12% of the conductivity.", "The grains' walls are taken to scatter every phonon. The conductivity in grains includes 0.28 W/(m K) of tunnelling, which was calculated again with the walls' scattering added to the modes' widths.", "By the fitted force constants, the lowest optical mode at Γ is 91 cm⁻¹, with 95% of its kinetic energy on Pt; and the lowest mode of the waves that double the cell, at L, is 57 cm⁻¹, moving the atoms mostly across the wavevector, with 49% of its kinetic energy on Pt, 28% on S and 23% on Co. A mode can be low because its atoms are heavy, so these shares needn't show which atom is held most loosely.", "A separate calculation of its harmonic spectrum, by frozen waves, found no imaginary mode at its own wavevectors."]}, "run_times": {"this_property": ["Drawing of randomly displaced supercells: 1 s on 4 vCPUs (AMD EPYC).", "r²SCAN single point, 48 runs: from 19 s (42 atoms, 36 k-points) to 67 s (70 atoms, 36 k-points) on 16 vCPUs (AMD EPYC), summing to 30 min.", "phono3py and FourPhonon, phonon Boltzmann transport with three-phonon scattering and randomly sampled four-phonon processes, after a fit of force constants to given forces (14 atoms, 729 three-phonon q-points): 94 s on 16 vCPUs (AMD EPYC).", "Together these used 8.5 vCPU-hours."]}}